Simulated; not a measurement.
{"defect": "a dangling bond on N, backed by two Ga and one Al", "passivant": "Se in place of the N", "place": "1.3 Å into the Al₀.₂₅Ga₀.₇₅N from interface 2, the N face, (000-1), of Al₀.₂₅Ga₀.₇₅N under Al₂O₃", "stack": "Al₂O₃ on Al₀.₂₅Ga₀.₇₅N(0001)", "series": ["one dangling bond's passivants (at H167, a dangling bond on N, backed by two Ga and one Al) in a stack of Al₂O₃ on Al₀.₂₅Ga₀.₇₅N(0001), by the passivant", "Se in place of the N on the dangling bonds in a stack of Al₂O₃ on Al₀.₂₅Ga₀.₇₅N(0001)", "Se in place of the X (X is the site's own atom), at the dangling bond that H167 leaves in a stack of Al₂O₃ on Al₀.₂₅Ga₀.₇₅N(0001), and in stacks of the same bonding, by the channel's share of Al"], "model": "The clean cell has 285 atoms and is 11.5 × 11.5 Å in the plane. It repeats 13 Å of Al₀.₂₅Ga₀.₇₅N and 11 Å of amorphous Al₂O₃, with no vacuum. The cell is a periodic stack of 13 Å of Al₀.₂₅Ga₀.₇₅N(0001), at GaN's r²SCAN lattice in the plane, and 11 Å of amorphous Al₂O₃, of about 3.2 g/cm³. The alloy's Al atoms lie at random, while its band edges are those of an ordered crystal. The channel's two faces have 12 N–Al, 10 Ga–O, 4 Al–O, 3 N–H and 1 Ga–H bonds. The film has just enough oxygen to close every shell. The learned potentials NEP89 and PET-MAD melted the film and cooled it over about 110 ps, with restraints that kept the faces' chosen bonds, the layers and a small dipole, and hindered its crystallising. It was chosen from several such quenches for a clean gap and a weak field in the channel, in r²SCAN, as Al₂O₃ on GaN(0001), whose elements were then changed. r²SCAN made and undid 24 defects in it, to let it settle, and relaxed its atoms and its period. A real interface has many local structures, and this is only one model. The disorder of so small a cell leaves a built-in field of about 0.6 V/nm in the film, in HSE06, which shifts its levels with depth. The Al₂O₃ has partly ordered, following the crystal, with its O in five planes, so it is no true glass, though its band edges are taken as the glass's.", "method": "Plane-wave PAW DFT in our DFT code, with waves that fade out about a cutoff of 510 eV and end at 561, the one k-point (¼, ¼, ¼) and 0.01 eV of Gaussian smearing. The meta-GGA r²SCAN and the screened hybrid HSE06 each relaxed all the atoms, at a fixed lattice. The learned potential PET-MAD, which knows no charge, relaxed 11 starts of the bare defect and 17 with the passivant, and proposed their forms. Rough neutral single points, and then the relaxed states' orbitals, suggested which charges could be stable with the Fermi level between about -1.0 and 4.4 eV on HSE06's scale below. No charge past ±4 was tried, nor past ±2 in a cell that differs from the clean one only by an O atom or an added H. r²SCAN relaxed the likeliest forms, and any that were built by rule, with the charge +3, +2, +1, 0 or −1 when bare and +2, +1 or 0 with the passivant. HSE06 relaxed the lowest of them, and further starts. Each charge's lowest state was then solved again with a free spin and a search for lower electronic states. A charge counts only if it stays at the defect, and its periodic images are removed by this study's own solution of Komsa and Pasquarello's model for layered dielectrics. The single points are only of the charges that HSE06 holds. So small a cell can't show a shallow level. A layer's band edges are calculated apart, in the same functional on a k-mesh, and lined up by the potential at its inner atoms. They are the bulk material's, and lack a thin layer's confinement, though a monolayer's are those of the lone sheet. A crystal's have r²SCAN's shift from spin–orbit coupling, which nothing else has, and a glass's lie in the tails of its bands. No energy has vibrations or temperature.", "known_errors": "Against 10 measured activation energies of H₂'s reaction with dangling bonds and of the H's loss, with zero-point terms, HSE06 was 0.35 eV off on average (16% of their size). That missed our marks, but beat predicting no change between like cases. The others' mean misses were: HISS 0.36 eV (17%), r²SCAN 0.39 eV (18%). At the Si and Ge of a channel, its barriers counted from H₂ in the gas were on average 0.33 eV too low (21%), and its energies to free an H atom 0.48 eV too high (18%). Some of the measured barriers count from H₂ dissolved in the oxide, which could move that first error by 0.1 eV (6%) either way. Those are all in Si, SiGe, SiC or SiO₂, and no other material's, passivant's or step's energy was checked. r²SCAN's anharmonic X–H stretches were on average 2.6% from 12 measured ones, some of them on free surfaces. That failed our check, as it did no better between like cases than predicting no change. Against 10 measured levels of dangling bonds at Si and SiC under SiO₂, HSE06 was 0.58 eV off on average (28% of the gap). That failed our check, as it did no better between like cases than predicting no change. On Si its +1/0 levels were on average 0.31 eV too low (28%), and its 0/−1 levels 0.13 eV too high (12%). On SiC those of a C adatom over a second-layer C, which may not be the measured centre, were 2.01 eV too high (62%). On the hollow site, which was tried afterwards, its +1/0 level was 0.43 eV too low (13%), and its 0/−1 level 0.92 eV too high (28%). Against 46 measured levels of main-group defects in bulk crystals, placed in the middle of such stacks' channels, HSE06 gave a value for 43, and was 0.13 eV off on average (7% of the gap). That missed our marks, but beat predicting no change between like cases. Against 24 measured levels of transition metals placed likewise, HSE06 was 0.18 eV off on average (13% of the gap). That passed our check. Against 9 measured levels in insulators, which are less surely assigned, HSE06 gave a value for 7, and was 0.54 eV off on average (8% of the insulator's calculated gap), mostly too low. That missed our marks, but beat predicting no change between like cases. Against 36 measured valence offsets at insulators, HSE06 was 0.73 eV off on average (36% of their size), mostly too low. That missed our marks, but beat predicting no change between like cases. HSE06's isotropic hyperfine couplings were a median of 22% from 9 measured ones. That missed our marks, but beat predicting no change between like cases. This stack's HSE06 barrier for holes from Al₀.₂₅Ga₀.₇₅N into amorphous Al₂O₃, at its (0001) face, is 0.77 eV (77%) under the median of 2 laboratories' measurements. This stack's HSE06 barrier for electrons from Al₀.₂₅Ga₀.₇₅N into amorphous Al₂O₃, at its (0001) face, is 0.64 eV (30%) under one laboratory's measurement. A 4×4 k-mesh moved r²SCAN's formation energies of seven defects by up to 0.03 eV (about 1%) in a stack on Si that is 12 Å wide, and a Si vacancy's by 0.18 eV (about 5%) in one of 11 Å. The search for forms had one round unless the method says two, and it can miss a lower one, above all in a glass. After one round, a harder search put some charge over 0.1 eV lower in r²SCAN in 18 of 70 random defects, by 0.55 eV on average (19% of those formation energies) and up to 1.3. After two, a third round did so in 8 of 50 others, by 0.47 eV on average (23% of those formation energies) and up to 1.0. A state with fewer than two unpaired electrons had our DFT code's light search for lower electronic states, and its standard one lowered none of 180 such states. In 139 defects, VASP's r²SCAN levels on the same structures differed by 0.02 eV on average (0.8% of the first layer's HSE06 gap). In 73 cases drawn at random, a wider search from another seed found a passivated form over 0.1 eV lower in r²SCAN for 21, by up to 3.44 eV (74% of its binding energy). In 69 cases, VASP's r²SCAN binding energy on the same structures differed by 0.03 eV on average (0.5%).", "notes": ["With the passivant: At a level outside the gap of Al₀.₂₅Ga₀.₇₅N, one of the two charges would in time give its carrier to those bands. It stays at the defect here, since this thin cell's gap is wider or its own atoms hold it."], "conventions": "Edges, levels and orbitals count from each functional's own valence edge of Al₀.₂₅Ga₀.₇₅N, where that layer comes nearest to the bare defect. A built-in field makes that edge vary with depth, which moves any energy that changes the charge. A binding energy is what it takes to remove the passivant, and a reaction energy is negative where passivation gives energy off. A solid element has its r²SCAN structure, a dense k-mesh, and no spin unless it's Cr, Mn, Fe, Co or Ni. An energy at an edge or at mid-gap has the Fermi level there in Al₀.₂₅Ga₀.₇₅N, and each defect in its lowest held charge. Atoms keep their numbers in the clean stack, added ones follow those, and z runs across the layers. Each near atom is at its periodic image nearest the defect, so a bond may cross the cell's edge. An IAO charge is an atom's charge in our DFT code's intrinsic atomic orbitals.", "band_edges_eV": {"HSE06": {"Al₀.₂₅Ga₀.₇₅N": {"valence": 0.0, "conduction": 3.71}, "amorphous Al₂O₃": {"valence": -1.03, "conduction": 4.41}}, "HISS": {"Al₀.₂₅Ga₀.₇₅N": {"valence": 0.0, "conduction": 4.6}, "amorphous Al₂O₃": {"valence": -1.26, "conduction": 5.24}}, "TASK": {"Al₀.₂₅Ga₀.₇₅N": {"valence": 0.0, "conduction": 3.67}, "amorphous Al₂O₃": {"valence": -0.84, "conduction": 5.27}}, "r²SCAN": {"Al₀.₂₅Ga₀.₇₅N": {"valence": 0.0, "conduction": 2.89}, "amorphous Al₂O₃": {"valence": -0.76, "conduction": 3.61}}, "G₀W₀ from HSE06, in the bulk crystal, on HSE06's scale, with no like correction to the defect's levels": {"known_error": "G₀W₀'s edges aren't shown to be better than the hybrids'. It has no vertex terms or vibrations, its gap of Si is 1.41 eV, or 26% over the 1.12 measured at room temperature, and a start from r²SCAN made seven crystals' gaps 6 to 15% narrower.", "Al₀.₂₅Ga₀.₇₅N": {"valence": -0.83, "conduction": 3.65}}}, "reaction_energy_at_mid-gap_eV": {"exchanging atoms with trigonal Se and N₂ molecules": {"HSE06": -0.83, "HISS": -0.9, "r²SCAN": -0.49}}, "effect on the gap of Al₀.₂₅Ga₀.₇₅N": {"bare, it has a deep level in the gap; with the passivant, it is neutral across the gap": ["HSE06", "TASK", "r²SCAN"], "bare, it has a deep level in the gap; with the passivant, it has a deep level in the gap": ["HISS"]}, "lowest_held_charges_as_the_Fermi_level_rises_through_that_gap": {"bare": {"HSE06": ["0", "−1"], "HISS": ["0", "−1"], "TASK": ["0", "−1"], "r²SCAN": ["0", "−1"]}, "passivated": {"HSE06": ["0"], "HISS": ["+1", "0"], "TASK": ["0"], "r²SCAN": ["0"]}}, "charge_transition_levels_eV": {"bare": {"0/−1": {"HSE06": 1.56, "HISS": 2.01, "TASK": 1.0, "r²SCAN": 1.04}}, "passivated": {"+1/0": {"HSE06": -0.06, "HISS": 0.05, "TASK": -0.37}}}, "agreement_of_the_functionals": {"all_give_the_reaction_with_the_elements_one_sign": true}, "bare_at_mid-gap_in_HSE06": [{"charge": "−1", "net_spin_moment_mu_B": 0, "atoms": [{"atom": "N4", "bonds_angstrom": {"Al22": 1.809, "Ga19": 1.861, "Ga18": 1.866}, "bond_angles_degrees": [112.0, 115.6, 116.0], "iao_charge": -0.99, "iao_charge_in_the_clean_stack": -0.87}], "largest_move_of_a_host_atom_angstrom": {"within 5 Å": 0.1, "beyond": 0.06}, "localised_orbitals": [{"eV": 1.07, "spin": "both", "filling": 1.0, "share_on_the_near_atoms": 0.91, "largest_shares": {"N4": 0.63}}], "included_correction_for_periodic_images_eV": 0.11}], "passivated_in_HSE06": [{"charge": "+1", "net_spin_moment_mu_B": 1, "atoms": [{"atom": "Se286", "bonds_angstrom": {"Al22": 2.388, "Ga18": 2.423, "Ga19": 2.448}, "bond_angles_degrees": [93.0, 95.1, 100.1], "iao_charge": 0.09}], "new_bonds_angstrom": {"Ga18–Se286": 2.42, "Ga19–Se286": 2.45, "Al22–Se286": 2.39}, "largest_move_of_a_host_atom_angstrom": {"within 5 Å": 0.25, "beyond": 0.06}, "hirshfeld_spins": {"Se286": 0.36, "N3": 0.08, "N8": 0.07, "N5": 0.06}, "hyperfine_couplings_MHz": [{"atom": "Se286", "isotope": "Se-77", "isotropic": 27.5, "principal_values": [-196.0, -191.1, 469.6]}, {"atom": "O264", "isotope": "O-17", "isotropic": -11.3, "principal_values": [-23.9, -5.0, -5.0]}, {"atom": "O242", "isotope": "O-17", "isotropic": -10.3, "principal_values": [-22.5, -4.3, -4.2]}, {"atom": "N3", "isotope": "N-14", "isotropic": 3.7, "principal_values": [-1.5, -1.4, 14.1]}], "localised_orbitals": [{"eV": 0.08, "spin": "down", "filling": 0.0, "share_on_the_near_atoms": 0.73, "largest_shares": {"Se286": 0.34, "N3": 0.07, "N8": 0.07, "N5": 0.05}}], "included_correction_for_periodic_images_eV": 0.08}, {"charge": "0", "net_spin_moment_mu_B": 0, "atoms": [{"atom": "Se286", "bonds_angstrom": {"Al22": 2.343, "Ga18": 2.355, "Ga19": 2.361}, "bond_angles_degrees": [95.9, 97.1, 98.1], "iao_charge": -0.1}], "new_bonds_angstrom": {"Ga18–Se286": 2.36, "Ga19–Se286": 2.36, "Al22–Se286": 2.34}, "largest_move_of_a_host_atom_angstrom": {"within 5 Å": 0.19, "beyond": 0.06}, "included_correction_for_periodic_images_eV": 0.0, "near_atoms_angstrom": {"Se286": [0.0, 0.0, 0.0], "Al22": [1.94, 0.56, 1.2], "Ga18": [-0.55, -1.98, 1.16], "Ga19": [-1.49, 1.4, 1.19], "O264": [-2.23, -0.38, -1.79], "O242": [0.66, 2.11, -1.89], "O245": [1.7, -1.63, -2.03], "N8": [3.05, -0.8, 0.55], "N5": [-0.95, 3.1, 0.4], "N3": [0.82, -3.13, 0.46], "N9": [2.25, 2.31, 0.59], "N13": [-2.3, -2.32, 0.46], "N14": [-3.23, 0.79, 0.66], "Al280": [3.08, -0.81, -1.33], "Al220": [-0.94, 2.95, -1.56], "Al223": [0.84, -3.07, -1.43], "Al226": [-2.31, -2.18, -1.46]}}], "charges_tried_and_not_held_with_the_passivant": {"HSE06": {"+2": "a hole lay in the stack's own filled states, wholly or in part"}, "r²SCAN": {"+2": "a hole lay in the stack's own filled states, wholly or in part", "+1": "a hole lay in the stack's own filled states, wholly or in part"}}, "run_times": ["r²SCAN relaxation in our DFT code, 8 runs (284 to 285 atoms): 55 to 600 s each on 16 vCPUs (AMD EPYC, Intel Xeon).", "search of the defect's forms with the learned potential PET-MAD, 2 runs (284 atoms): 137 to 240 s each on 16 vCPUs (AMD EPYC, Intel Xeon).", "r²SCAN single point with a search for lower states in our DFT code, 5 runs (284 to 285 atoms): 111 to 973 s each on 16 vCPUs (AMD EPYC, Intel Xeon).", "r²SCAN rough single points on the proposed forms in our DFT code, 3 runs (284 atoms): 76 to 135 s each on 16 vCPUs (AMD EPYC, Intel Xeon).", "HSE06 relaxation in our DFT code (285 atoms): 322 s on 16 vCPUs (AMD EPYC).", "HSE06 single point with a search for lower states in our DFT code, 4 runs (284 to 285 atoms): 36 to 62 s each on one H200.", "HSE06 relaxation in our DFT code, 3 runs (284 atoms): 18 to 26 s each on one H200.", "HISS single point with a search for lower states in our DFT code, 3 runs (284 to 285 atoms): 54 to 78 s each on one H200.", "TASK single point with a search for lower states in our DFT code, 3 runs (284 to 285 atoms): 141 to 367 s each on 16 vCPUs (AMD EPYC, Intel Xeon).", "r²SCAN relaxation in our DFT code, 9 runs (284 atoms): 11 to 26 s each on one H100.", "r²SCAN single point with a search for lower states in our DFT code (284 atoms): 13 s on one H100.", "HSE06 relaxation in our DFT code, 3 runs (284 atoms): 16 to 50 s each on one H100.", "HSE06 single point with a search for lower states in our DFT code, 2 runs (284 atoms): 41 to 54 s each on one H100.", "HISS single point with a search for lower states in our DFT code, 2 runs (284 atoms): 59 to 75 s each on one H100.", "TASK single point with a search for lower states in our DFT code, 2 runs (284 atoms): 13 to 16 s each on one H100."]}